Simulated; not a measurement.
{"material": "amorphous SiO₂/largely crystalline HfO₂ with an oxide layer of 75% Sr and 25% Nb", "family": "dipole layers between amorphous silica and largely crystalline hafnia", "design": {"dopant": "Nb", "codopant": "Sr", "share": 75}, "added_cations_1e14_per_cm2": {"Nb": 1.81, "Sr": 5.44}, "method": "Learned potentials made this structure. NEP89 quenched the two films, and PET-MAD relaxed them, and then, with every mass set to 25 u, melted the middle of the stack at 5000 K, held it at 3200 K for 4.5 ps, cooled it to 1400 K in 9 ps and then to 100 K, and relaxed it. r²SCAN at 500 eV (PAW, Γ point, dipole correction) then relaxed it for up to 12 steps, towards 0.12 eV/Å. Atoms tagged 0 stayed where the potentials put them, and those tagged 2 moved as one body. The undoped stacks' and crystalline oxides' values were calculated beforehand in the DFT code, with the same PAW files. A threshold shift is the vacuum step of a blank, which is the same stack with a layer of HfO₂, less this stack's.", "check_against_measurements": "This method missed its check: for six elements, differences between mean shifts were 0.32 V off, where 0.25 was allowed and predicting no change gives 0.44. That supports a large change's direction, and not its size. The other quantities are unchecked. No measured shift was compared for Nb. Measured with Sr alone, in other stacks: the most negative of five caps of unknown dose (Kirsch et al., Applied Physics Letters, 2008), whose shifts were 0.25 to 0.6 V in size (Sivasubramani et al., VLSI Symposium 2007).", "limits": "There is no silicon channel, gate metal or fixed charge, and the layer was put at the interface by hand. The potentials have no explicit long-range electrostatics. PET-MAD's energies favour large dipoles more than r²SCAN's do, so it probably exaggerates differences between layers. The slab's free faces can set its gap. The melt's height is fixed by an assumed volume for each oxide, which the added thickness mostly repeats.", "note": "This is one small glass. Its step scatters from glass to glass by 0.6 to 1.2 V, depending on the layer, so only the mean of many is a prediction. A state's shares are as the DFT code divides it among the atoms, and another division would give other shares.", "zero_of_the_shifts": "The blank only adds HfO₂ to HfO₂, which should shift nothing, yet its vacuum step lies 0.26 ± 0.05 V from that of the stack with no layer, for an unknown cause. So the zero of these shifts is unsure by about that much, and those from the blank were mostly more negative than the measured ones.", "threshold_shift_of_all_cells_V": {"mean": -0.974, "standard_error": 0.083, "cells": 128, "mean_from_the_stack_with_no_layer": -0.709}, "r2SCAN": {"vacuum_step_hafnia_less_silica_eV": -1.053, "slab_gap_eV": 3.264, "highest_filled_state_shares": {"O": 0.94, "Si": 0.05, "Hf": 0.0, "Nb": 0.0, "Sr": 0.01}, "lowest_empty_state_shares": {"O": 0.33, "Si": 0.01, "Hf": 0.03, "Nb": 0.62, "Sr": 0.01}, "threshold_shift_V": -0.365, "largest_force_left_eV_per_angstrom": 0.068, "dopants": {"Nb": {"effective_coordination_number": 5.01, "oxygen_bond_angstrom": 1.971, "share_of_its_oxygens_on_Si": 0.36, "share_of_its_oxygens_on_Hf": 0.45}, "Sr": {"effective_coordination_number": 5.21, "oxygen_bond_angstrom": 2.513, "share_of_its_oxygens_on_Si": 0.52, "share_of_its_oxygens_on_Hf": 0.4}}, "Si_O_Si_bridges": 44, "oxygens_on_one_Si": 8, "O_O_bonds": 0}, "structure_from_the_learned_potentials": {"cell_angstrom": [10.5, 10.5, 29.0], "elements": "O O O O O O Si O O O O O Si Si O O Si O O Si O O Si Si O O O Si O Si Si O O O O O Si O O O Si O O Si Si Si O Si Si Si Si Si O O Si Si O O O O O Si O O Si O O O O O O O Hf O Hf Hf O Hf Hf Hf O Hf O O O O O O O Hf Hf O Hf Hf O O O O Hf O O O Hf O O O O Hf O O O O O Hf O O O Hf Hf Hf O Hf O O O Hf Hf O O O O O O O O O O Hf Hf O O O Hf O O O O O O O O Nb Sr Sr Sr Sr O O O Nb Sr O Sr", "tags": "1101110100001111010000111111010101100110101000101111100111111001100000012111212122221221212121112122112121121112211121111222212211221222212111221111111111111111111", "positions_angstrom": [[9.179, 2.658, 11.102], [3.404, 8.032, 11.471], [5.738, 10.232, 6.135], [6.93, 7.872, 12.576], [4.874, 3.837, 10.186], [4.428, 1.18, 10.389], [6.43, 6.566, 7.363], [1.145, 5.757, 11.65], [1.25, 0.537, 7.248], [0.655, 1.933, 5.127], [3.642, 8.702, 6.573], [6.142, 5.999, 8.885], [3.517, 3.272, 13.96], [4.548, 7.654, 10.396], [10.049, 1.316, 8.91], [5.618, 10.219, 12.827], [0.728, 7.141, 7.764], [2.217, 1.882, 9.301], [9.621, 7.134, 5.217], [8.644, 1.46, 8.102], [10.139, 5.967, 7.521], [3.02, 0.403, 5.455], [5.878, 5.129, 10.191], [8.877, 10.163, 13.096], [7.987, 10.026, 11.706], [8.036, 0.09, 14.373], [9.287, 6.884, 11.464], [1.173, 4.81, 12.981], [0.461, 9.756, 5.022], [6.484, 9.325, 11.863], [0.999, 1.764, 8.284], [5.136, 6.25, 11.117], [2.16, 6.698, 7.111], [0.74, 7.13, 9.399], [7.325, 4.561, 10.661], [4.944, 6.432, 6.648], [1.363, 0.512, 5.631], [7.703, 2.475, 8.985], [9.313, 8.573, 13.486], [7.773, 0.113, 7.876], [3.291, 0.649, 9.396], [8.379, 9.39, 5.705], [4.911, 3.719, 14.698], [7.14, 9.61, 6.762], [4.124, 10.233, 6.512], [3.674, 7.267, 7.284], [4.206, 2.646, 12.553], [10.28, 2.947, 6.112], [0.364, 7.027, 10.98], [8.456, 7.271, 12.825], [2.269, 9.25, 11.413], [7.738, 2.982, 10.516], [0.746, 3.271, 12.6], [0.056, 8.493, 7.168], [9.87, 8.713, 5.716], [4.928, 2.492, 11.123], [2.384, 10.368, 12.478], [0.858, 8.449, 11.556], [2.744, 4.668, 13.491], [1.975, 6.734, 16.569], [6.541, 2.263, 11.396], [9.252, 5.818, 6.165], [8.962, 2.128, 6.65], [5.73, 8.791, 10.485], [9.845, 2.463, 12.569], [9.746, 4.379, 5.521], [3.961, 7.389, 8.879], [6.796, 8.162, 7.426], [7.65, 5.815, 6.57], [4.055, 0.388, 8.006], [0.745, 3.134, 7.428], [2.521, 9.824, 9.876], [5.242, 6.785, 22.448], [5.335, 4.328, 20.204], [5.288, 0.62, 18.396], [8.748, 5.801, 18.595], [5.241, 2.901, 23.921], [6.953, 8.445, 19.811], [3.492, 4.197, 23.551], [3.29, 8.306, 16.576], [1.742, 2.902, 23.923], [6.993, 9.448, 23.549], [10.492, 0.418, 22.163], [6.992, 2.947, 21.967], [6.953, 7.022, 18.355], [5.244, 8.153, 23.919], [5.242, 0.093, 23.973], [1.692, 9.535, 19.748], [3.49, 2.946, 21.966], [1.697, 6.052, 18.431], [3.492, 9.448, 23.549], [8.705, 7.039, 20.306], [6.99, 4.197, 23.551], [10.396, 2.962, 19.76], [6.857, 9.806, 18.113], [10.381, 7.266, 18.313], [3.492, 0.419, 22.159], [5.256, 1.726, 20.276], [8.74, 6.783, 22.449], [10.495, 8.198, 21.962], [1.7, 7.002, 20.283], [8.698, 4.282, 19.965], [10.492, 9.445, 23.55], [1.787, 2.271, 20.226], [3.493, 5.67, 22.162], [8.977, 5.828, 16.535], [10.212, 3.36, 15.9], [1.742, 6.783, 22.447], [8.79, 3.162, 13.568], [10.272, 1.721, 18.231], [1.971, 9.43, 15.686], [8.742, 8.152, 23.92], [8.742, 0.094, 23.978], [7.022, 3.139, 19.856], [5.248, 9.669, 20.028], [9.38, 9.938, 16.859], [10.493, 2.945, 21.969], [8.674, 0.489, 18.356], [0.051, 8.457, 19.922], [3.634, 3.102, 19.871], [8.832, 9.561, 19.791], [5.243, 1.534, 22.448], [3.493, 8.196, 21.964], [1.742, 5.343, 23.974], [5.242, 5.343, 23.976], [5.217, 5.738, 18.742], [1.742, 1.533, 22.451], [8.743, 2.903, 23.924], [3.154, 4.817, 19.016], [6.873, 4.455, 18.211], [8.738, 5.343, 23.977], [6.99, 5.669, 22.161], [3.65, 7.282, 18.399], [6.996, 8.198, 21.963], [1.742, 8.152, 23.918], [6.994, 0.421, 22.161], [1.743, 0.093, 23.976], [3.506, 8.662, 19.872], [10.491, 4.197, 23.553], [4.798, 8.149, 15.341], [5.277, 7.122, 20.347], [4.38, 2.523, 18.067], [8.744, 1.535, 22.452], [10.49, 5.67, 22.163], [10.008, 0.847, 12.877], [0.177, 5.42, 14.099], [2.669, 2.201, 14.742], [7.067, 1.889, 18.212], [8.087, 6.156, 13.918], [4.848, 5.028, 16.849], [8.696, 1.757, 20.314], [9.132, 4.512, 15.145], [0.773, 1.14, 16.033], [3.748, 0.045, 14.247], [6.659, 1.928, 13.905], [5.294, 6.175, 13.954], [3.804, 9.838, 17.899], [0.263, 4.661, 18.659], [7.338, 3.682, 15.681], [5.751, 3.333, 16.652], [7.144, 8.978, 15.882], [5.542, 1.42, 16.137], [0.023, 7.849, 15.741]]}, "structure_after_r2SCAN": {"cell_angstrom": [10.5, 10.5, 29.0], "elements": "O O O O O O Si O O O O O Si Si O O Si O O Si O O Si Si O O O Si O Si Si O O O O O Si O O O Si O O Si Si Si O Si Si Si Si Si O O Si Si O O O O O Si O O Si O O O O O O O Hf O Hf Hf O Hf Hf Hf O Hf O O O O O O O Hf Hf O Hf Hf O O O O Hf O O O Hf O O O O Hf O O O O O Hf O O O Hf Hf Hf O Hf O O O Hf Hf O O O O O O O O O O Hf Hf O O O Hf O O O O O O O O Nb Sr Sr Sr Sr O O O Nb Sr O Sr", "tags": "1101110100001111010000111111010101100110101000101111100111111001100000012111212122221221212121112122112121121112211121111222212211221222212111221111111111111111111", "positions_angstrom": [[9.34, 2.874, 11.027], [3.529, 8.145, 11.46], [5.738, 10.232, 6.135], [7.121, 7.923, 12.508], [4.965, 3.858, 10.244], [4.486, 1.248, 10.378], [6.43, 6.566, 7.363], [1.389, 5.817, 11.548], [1.25, 0.537, 7.248], [0.655, 1.933, 5.127], [3.642, 8.702, 6.573], [6.142, 5.999, 8.885], [3.829, 3.426, 13.957], [4.626, 7.688, 10.373], [10.052, 1.299, 8.907], [5.811, 10.305, 12.653], [0.728, 7.141, 7.764], [2.237, 1.923, 9.273], [9.621, 7.134, 5.217], [8.644, 1.46, 8.102], [10.139, 5.967, 7.521], [3.02, 0.403, 5.455], [5.929, 5.174, 10.225], [9.049, 10.277, 12.925], [8.167, 10.03, 11.546], [8.222, 0.252, 14.194], [9.463, 6.885, 11.485], [1.459, 4.862, 12.861], [0.461, 9.756, 5.022], [6.66, 9.346, 11.743], [0.999, 1.764, 8.284], [5.192, 6.302, 11.125], [2.16, 6.698, 7.111], [0.782, 7.172, 9.376], [7.401, 4.641, 10.659], [4.944, 6.432, 6.648], [1.363, 0.512, 5.631], [7.762, 2.539, 8.958], [9.492, 8.712, 13.419], [7.773, 0.113, 7.876], [3.332, 0.717, 9.4], [8.379, 9.39, 5.705], [5.204, 3.935, 14.677], [7.14, 9.61, 6.762], [4.124, 10.233, 6.512], [3.674, 7.267, 7.284], [4.494, 2.629, 12.627], [10.28, 2.947, 6.112], [0.513, 7.059, 10.963], [8.653, 7.381, 12.814], [2.362, 9.317, 11.424], [7.866, 3.085, 10.473], [1.007, 3.335, 12.468], [0.056, 8.493, 7.168], [9.87, 8.713, 5.716], [5.1, 2.496, 11.135], [2.435, 10.411, 12.52], [0.975, 8.483, 11.545], [3.02, 4.737, 13.375], [2.432, 7.051, 16.54], [6.722, 2.287, 11.352], [9.252, 5.818, 6.165], [8.962, 2.128, 6.65], [5.86, 8.776, 10.398], [10.066, 2.591, 12.458], [9.746, 4.379, 5.521], [3.961, 7.389, 8.879], [6.796, 8.162, 7.426], [7.65, 5.815, 6.57], [4.055, 0.388, 8.006], [0.745, 3.134, 7.428], [2.558, 9.908, 9.899], [5.712, 7.187, 22.427], [5.794, 4.71, 20.187], [5.729, 0.965, 18.388], [9.226, 6.159, 18.546], [5.712, 3.303, 23.9], [7.417, 8.797, 19.786], [3.962, 4.599, 23.53], [3.712, 8.656, 16.582], [2.212, 3.303, 23.902], [7.463, 9.85, 23.528], [10.962, 0.82, 22.142], [7.462, 3.349, 21.946], [7.439, 7.374, 18.308], [5.714, 8.555, 23.898], [5.712, 0.495, 23.952], [2.141, 9.893, 19.703], [3.96, 3.348, 21.945], [2.162, 6.4, 18.408], [3.962, 9.849, 23.528], [9.177, 7.41, 20.277], [7.46, 4.599, 23.53], [10.859, 3.318, 19.75], [7.296, 10.151, 18.118], [10.834, 7.614, 18.261], [3.962, 0.821, 22.138], [5.716, 2.107, 20.254], [9.21, 7.185, 22.428], [10.966, 8.6, 21.942], [2.162, 7.369, 20.256], [9.154, 4.652, 19.898], [10.962, 9.847, 23.529], [2.256, 2.648, 20.221], [3.963, 6.072, 22.141], [9.451, 6.057, 16.496], [10.537, 3.531, 15.899], [2.212, 7.185, 22.426], [9.119, 3.306, 13.548], [10.737, 2.035, 18.269], [2.353, 9.712, 15.687], [9.212, 8.554, 23.899], [9.212, 0.496, 23.957], [7.479, 3.5, 19.833], [5.698, 10.033, 20.02], [9.766, 10.32, 16.795], [10.963, 3.347, 21.948], [9.108, 0.848, 18.326], [0.509, 8.805, 19.89], [4.097, 3.484, 19.86], [9.309, 9.923, 19.748], [5.713, 1.936, 22.427], [3.963, 8.598, 21.943], [2.212, 5.745, 23.953], [5.712, 5.745, 23.955], [5.673, 6.088, 18.704], [2.212, 1.935, 22.43], [9.213, 3.304, 23.903], [3.64, 5.177, 18.96], [7.28, 4.776, 18.171], [9.208, 5.745, 23.956], [7.461, 6.071, 22.14], [4.105, 7.635, 18.382], [7.466, 8.6, 21.942], [2.212, 8.553, 23.897], [7.464, 0.823, 22.14], [2.213, 0.494, 23.955], [3.959, 9.025, 19.852], [10.961, 4.599, 23.532], [5.196, 8.479, 15.35], [5.757, 7.484, 20.304], [4.809, 2.879, 18.055], [9.214, 1.936, 22.431], [10.96, 6.071, 22.142], [10.156, 0.958, 12.632], [0.496, 5.505, 13.997], [3.003, 2.379, 14.786], [7.508, 2.239, 18.188], [8.339, 6.312, 13.966], [5.323, 5.4, 16.757], [9.139, 2.142, 20.3], [9.51, 4.703, 15.112], [1.245, 1.408, 16.143], [4.008, 0.224, 14.074], [6.952, 2.16, 13.882], [5.681, 6.349, 14.201], [4.239, 10.192, 17.894], [0.759, 4.998, 18.653], [7.686, 3.963, 15.62], [6.155, 3.634, 16.647], [7.537, 9.279, 15.892], [5.959, 1.714, 16.162], [0.46, 8.13, 15.657]]}, "run_times": ["melt and quench of 2 cells with the learned potential PET-MAD, 64 runs (163 atoms): 3,030 to 8,620 s each on 4 vCPUs (AMD EPYC, Intel Xeon).", "r²SCAN relaxation, 128 runs (163 atoms): 146 to 1,236 s each on 16 vCPUs (AMD EPYC, Intel Xeon).", "HSE06 single point, 4 runs (163 atoms): 432 to 804 s each on 16 vCPUs (AMD EPYC)."]}